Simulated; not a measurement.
{"molecule": "RhCl2", "what": "How rhodium dichloride ionises, takes up an electron and breaks into ions, in the gas", "formula": "Cl2Rh", "about": "Each species is calculated as one molecule in vacuum, in its lowest form found. Molecules are chosen to fill series, and some have never been made.", "series": ["The ions of MCl2, in the gas", "The ions of RhClX, in the gas", "The ions of RhX2, in the gas", "The ions of RhH₂₋ₙClₙ, in the gas", "The ions of RhMe₂₋ₙClₙ, in the gas", "The ions of RhF₂₋ₙClₙ, in the gas", "The ions of RhClₙ, in the gas", "The ions of RhCl₂₋ₙBrₙ, in the gas", "The ions of RhCl₂₋ₙ(NH2)ₙ, in the gas", "The ions of RhCl₂₋ₙ(OH)ₙ, in the gas", "Ions by the loss of Cl from MCl2, in the gas", "Ions by the loss of Cl from RhClX, in the gas", "Ions by the loss of X from RhClX, in the gas", "Ions by the loss of X from RhX2, in the gas", "Ions by the loss of Cl from RhClₙ, in the gas"], "method": {"program": "PySCF 2.15.1, with density fitting. Our own code converges most of its orbitals, by direct minimisation, moves the atoms, and does some of its sums in a faster order.", "structures": "Relaxed in ωB97X-D3(BJ) and def2-TZVP (def2-SVP on C and H past 12 atoms), with core potentials beyond Kr, and with diffuse s and p functions for an anion. Differences of its forces gave the harmonic vibrations. Hirshfeld's charges and spins rest on spherical, spin-restricted Hartree–Fock atoms in their ground configurations, with fractional fillings.", "search": "A neutral's shapes, conformers and spins were searched with the learned potential OrbMol-v2, and then with DFT. Each ion was relaxed in its likely spins, first in def2-SVP, from the neutral's structure, from forms that the potential proposed and, with up to 8 atoms, from stretched and bent ones. It's the lowest form that any start reached, even if its bonds changed. Other isomers weren't searched for, and may lie lower.", "energies": "Differences of single points on those structures, with all electrons and scalar relativity (X2C), in x2c-TZVPPall with diffuse s, p and d functions (on H, x2c-TZVPall with a diffuse s). Each electronic state is the lowest found in ωB97X-D3(BJ), and the other methods start from it. Open shells are unrestricted, and so is a singlet where that was found to lower it. The main method is ωB97M-V, whose VV10 term is added after convergence, and B2GP-PLYP is a double hybrid. Each species has the spin that is lowest in ωB97M-V, unless all three other functionals put another lower. PBE0, and r²SCAN more so, tend to spread a hole or an extra electron too widely, which makes such ions too stable. An anion counts only if it holds its electron, in ωB97M-V and at its own structure, since the energy of one that doesn't depends on the basis.", "CCSD(T)": "On BHandHLYP's determinant of the same state, in x2c-QZVPPall with diffuse s to f functions (on H, x2c-TZVPPall with diffuse s and p). The empty orbitals are cut to the natural ones with fillings over about 10⁻⁴, and MP2 adds the rest. The valence is correlated, with the outer core of groups 1 to 12 and the filled d shell of groups 13 and 14. It isn't extrapolated to a complete basis.", "shared_terms": "Every method's value includes the same spin–orbit shift, from two-component X2C with Boettger's screening, in a split-valence basis, with 30% exact and 70% non-collinear Slater exchange, whose spin part is scaled where a transition metal's spin would otherwise change. In tests that scaling itself lowered a state by up to 0.14 eV (2% of an ionisation energy), and which states had it isn't recorded. The shift can also miss much of a degenerate level's lowering, which matters most in small radicals of heavy metals. Adiabatic values and thresholds are for 0 K, with the same unscaled zero-point energies. Vertical ones have none. An affinity is positive where the anion lies below the neutral.", "neutrals_whose_search_was_refined_in_PBE0-D3(BJ)_in_dft": ["RhCl2", "RhCl"]}, "checks_against_measurements": ["On 24 measured vertical ionisation energies of transition metals' compounds (d⁰ and d¹⁰ halides and oxides, metallocenes and two carbonyls), ωB97M-V is off by a mean of 0.22 eV (2.3%), which passes the limit of 5% that was set beforehand, as do its trends. It had no case like this one, so this counts as unchecked.", "On 23 measured adiabatic ionisation energies of transition metals' compounds (small oxides, carbonyls, Cp compounds and three monofluorides), ωB97M-V is off by a mean of 0.22 eV (2.9%), which passes the limit of 5% that was set beforehand, as do its trends. It had no case like this one, so this counts as unchecked.", "On 36 measured adiabatic electron affinities of transition metals' compounds (mostly oxides and carbonyls, with only two halides), ωB97M-V is off by a mean of 0.20 eV (9.8%), which passes the limit of 12% that was set beforehand, as do its trends. It had no case like this one, so this counts as unchecked.", "On 14 measured vertical detachment energies (two thirds of them of metal halides' closed-shell anions), ωB97M-V is off by a mean of 0.13 eV (2.7%), but that is too few to judge. It gave no value for 1 more. Its mean signed error is -2.0%, and its largest is 0.22 eV. Its differences between related molecules are 17% off, and 5 of the 5 that are clearly not zero have the right sign. The other methods' mean errors are PBE0-D3(BJ) 11.1% on 14, r²SCAN-D4 15.0% on 14, B2GP-PLYP-D3(BJ) 5.4% on 14, CCSD(T) 1.2% on 14.", "On 16 measured thresholds of dissociative ionisation (of halomethanes, three hydrides and three carbonyls), ωB97M-V is off by a mean of 0.25 eV (2.1%), which passes the limit of 3% that was set beforehand, as do its trends. It had no case like this one, so this counts as unchecked.", "Vertical affinities and the other thresholds have no check of their own."], "check_of_the_search": "120 of these molecules, of up to 25 atoms, were drawn at random and calculated again from other starts, with twice the search. Of 63 main-group ones, 59 kept their ionisation energies and adiabatic affinity within 0.05 eV (about 0.5% of an ionisation energy), and in 1 a value changed by over 0.2 eV or only one search found the ion. Of 57 with a transition metal, 54 kept their ionisation energies and adiabatic affinity within 0.05 eV (about 0.5% of an ionisation energy), and in none a value changed by over 0.2 eV or only one search found the ion.", "check_in_a_second_code": "Psi4 1.11 repeated ωB97M-V's single points for 56 small molecules drawn at random, from its own first guess and with no search for the electronic state. Of 99 adiabatic ionisation energies and affinities, 88 agree within 0.02 eV (about 0.2% of an ionisation energy, or 1% of an affinity), and 9 differ by over 0.1 eV. In 8 of those Psi4's total energies are the higher, as they would be if it stopped in a higher state. The median difference is 0.3 meV. ", "doubts": ["Some of these results are doubtful; see the notes after them."], "ionisation": {"vertical_ionisation_energy": {"eV": {"ωB97M-V": 10.41, "PBE0-D3(BJ)": 10.0, "r²SCAN-D4": 9.66, "B2GP-PLYP-D3(BJ)": 9.89, "CCSD(T)": 10.14}, "agreement": "They agree on its sign, and span 0.75 eV (7% of ωB97M-V's).", "of_which_eV": {"spin–orbit": -0.04}}, "adiabatic_ionisation_energy": {"eV": {"ωB97M-V": 10.34, "PBE0-D3(BJ)": 10.0, "r²SCAN-D4": 9.68, "B2GP-PLYP-D3(BJ)": 9.91, "CCSD(T)": 10.12}, "agreement": "They agree on its sign, and span 0.66 eV (6% of ωB97M-V's).", "of_which_eV": {"zero-point": 0.0, "spin–orbit": -0.04}}, "the_ion's_relaxation_from_the_neutral's_structure_in_ωB97M-V_eV": -0.07, "the_orbital_that_is_emptied_in_ωB97M-V": {"percent_on": {"Rh 4d": 97}, "rms_radius_Å": 1.0, "without_that_electron_it_is_a": "quintet"}}, "attachment": {"vertical_electron_affinity": {"eV": {"ωB97M-V": 3.23, "PBE0-D3(BJ)": 3.08, "r²SCAN-D4": 3.1, "B2GP-PLYP-D3(BJ)": 3.34, "CCSD(T)": 3.29}, "agreement": "They agree on its sign, and span 0.26 eV (8% of ωB97M-V's).", "of_which_eV": {"spin–orbit": 0.02}}, "adiabatic_electron_affinity": {"eV": {"ωB97M-V": 3.38, "PBE0-D3(BJ)": 3.18, "r²SCAN-D4": 3.18, "B2GP-PLYP-D3(BJ)": 3.46, "CCSD(T)": 3.38}, "agreement": "They agree on its sign, and span 0.28 eV (8% of ωB97M-V's).", "of_which_eV": {"zero-point": 0.01, "spin–orbit": 0.02}}, "anion's_vertical_detachment_energy": {"eV": {"ωB97M-V": 3.51, "PBE0-D3(BJ)": 3.33, "r²SCAN-D4": 3.31, "B2GP-PLYP-D3(BJ)": 3.6, "CCSD(T)": 3.54}, "agreement": "They agree on its sign, and span 0.29 eV (8% of ωB97M-V's).", "of_which_eV": {"spin–orbit": 0.0}}, "the_ion's_relaxation_from_the_neutral's_structure_in_ωB97M-V_eV": -0.14, "the_extra_electron's_orbital_in_the_relaxed_anion_in_ωB97M-V": {"percent_on": {"Rh 4d": 60, "Rh 5s": 27, "Cl 3p": 11}, "rms_radius_Å": 1.5, "without_that_electron_it_is_a": "quartet"}}, "breaking": {"a_threshold_is": "The least energy that an electron has to bring, for two parts at rest in their lowest forms. An ion can appear later than that, since no barrier or rate of breaking is calculated, and attachment happens only at the molecule's resonances, which aren't calculated either. A negative threshold means that the step gives out energy. To break a bond into neutrals or an ion pair, an electron usually has to excite the molecule first, which can take several eV more than the energy given. Only the breaks that are listed were calculated, and another, such as one within a ligand or the loss of H2 or HX, may need less.", "breaks": [{"parts": [{"species": "RhCl", "name": "rhodium monochloride", "spins": {"RhCl": "triplet", "RhCl⁺": "quartet", "RhCl⁻": "doublet"}, "in_ωB97M-V_eV": {"adiabatic ionisation energy": 9.02, "adiabatic electron affinity": 1.52}}, {"species": "Cl", "name": "chlorine atom", "spins": {"Cl": "doublet", "Cl⁺": "triplet", "Cl⁻": "singlet"}, "in_ωB97M-V_eV": {"adiabatic ionisation energy": 12.99, "adiabatic electron affinity": 3.59}}], "thresholds": [{"bond dissociation energy at 0 K": "RhCl2 → RhCl + Cl", "eV": {"ωB97M-V": 3.06, "PBE0-D3(BJ)": 3.22, "r²SCAN-D4": 3.48, "B2GP-PLYP-D3(BJ)": 2.99, "CCSD(T)": 3.18}, "agreement": "They agree on its sign, and span 0.49 eV (16% of ωB97M-V's).", "of_which_eV": {"zero-point": -0.04, "spin–orbit": -0.07}}, {"dissociative ionisation": "e⁻ + RhCl2 → RhCl⁺ + Cl + 2 e⁻", "eV": {"ωB97M-V": 12.08, "PBE0-D3(BJ)": 12.13, "r²SCAN-D4": 12.25, "B2GP-PLYP-D3(BJ)": 12.03, "CCSD(T)": 12.13}, "agreement": "They agree on its sign, and span 0.22 eV (2% of ωB97M-V's).", "of_which_eV": {"zero-point": -0.03, "spin–orbit": -0.11}, "dissociation_energy_of_RhCl2⁺_into_these_in_ωB97M-V_eV": 1.74}, {"dissociative ionisation": "e⁻ + RhCl2 → RhCl + Cl⁺ + 2 e⁻", "eV": {"ωB97M-V": 16.05, "PBE0-D3(BJ)": 16.2, "r²SCAN-D4": 16.5, "B2GP-PLYP-D3(BJ)": 15.87, "CCSD(T)": 16.08}, "agreement": "They agree on its sign, and span 0.63 eV (4% of ωB97M-V's).", "of_which_eV": {"zero-point": -0.04, "spin–orbit": -0.04}, "dissociation_energy_of_RhCl2⁺_into_these_in_ωB97M-V_eV": 5.71}, {"dissociative attachment": "e⁻ + RhCl2 → RhCl⁻ + Cl", "eV": {"ωB97M-V": 1.55, "PBE0-D3(BJ)": 1.73, "r²SCAN-D4": 1.83, "B2GP-PLYP-D3(BJ)": 1.58, "CCSD(T)": 1.6}, "agreement": "They agree on its sign, and span 0.28 eV (18% of ωB97M-V's).", "of_which_eV": {"zero-point": -0.04, "spin–orbit": -0.15}, "dissociation_energy_of_RhCl2⁻_into_these_in_ωB97M-V_eV": 4.93}, {"dissociative attachment": "e⁻ + RhCl2 → RhCl + Cl⁻", "eV": {"ωB97M-V": -0.52, "PBE0-D3(BJ)": -0.3, "r²SCAN-D4": -0.09, "B2GP-PLYP-D3(BJ)": -0.52, "CCSD(T)": -0.34}, "agreement": "They agree on its sign, and span 0.43 eV (83% of ωB97M-V's).", "of_which_eV": {"zero-point": -0.04, "spin–orbit": -0.03}, "dissociation_energy_of_RhCl2⁻_into_these_in_ωB97M-V_eV": 2.86}, {"ion pair": "e⁻ + RhCl2 → RhCl⁺ + Cl⁻ + e⁻", "eV": {"ωB97M-V": 8.5, "PBE0-D3(BJ)": 8.61, "r²SCAN-D4": 8.68, "B2GP-PLYP-D3(BJ)": 8.53, "CCSD(T)": 8.61}, "agreement": "They agree on its sign, and span 0.18 eV (2% of ωB97M-V's).", "of_which_eV": {"zero-point": -0.03, "spin–orbit": -0.07}}]}], "notes": ["In ωB97M-V the lowest dissociative ionisation here is e⁻ + RhCl2 → RhCl⁺ + Cl + 2 e⁻, at 12.08 eV. It's the lowest in the other methods too.", "In ωB97M-V the lowest dissociative attachment here is e⁻ + RhCl2 → RhCl + Cl⁻, at -0.52 eV. It's the lowest in the other methods too."]}, "structures": [{"species": "RhCl2", "spin": "quartet", "⟨S²⟩_in_ωB97M-V": 3.76, "spins_relaxed": ["doublet", "quartet"], "electronic_energies_of_other_low_spins_over_this_one_eV": {"doublet": {"ωB97M-V": 0.45, "PBE0-D3(BJ)": 0.35, "r²SCAN-D4": 0.25, "B2GP-PLYP-D3(BJ)": 0.36, "note": "This is a mixture of spins (⟨S²⟩ is 1.76 in ωB97M-V), so the pure doublet's gap may differ much."}}, "in_ωB97X-D3(BJ)": {"parts": [{"part": "Rh", "count": 1, "Hirshfeld_charge_e": 0.49, "Hirshfeld_spin": 2.4}, {"part": "Cl", "count": 2, "distances_Å": {"Rh–Cl": 2.204}, "Hirshfeld_charge_e": -0.24, "Hirshfeld_spin": 0.3}], "angles_degrees": {"Cl–Rh–Cl": [180]}, "zero_point_energy_eV": 0.057, "harmonic_wavenumbers_cm⁻¹": "69 70 352 436", "atoms_Å": "Rh 0.000 0.000 0.000; Cl -1.861 0.442 1.094; Cl 1.861 -0.442 -1.094"}}, {"species": "RhCl2⁺", "spin": "quintet", "⟨S²⟩_in_ωB97M-V": 6.01, "spins_relaxed": ["singlet", "triplet", "quintet", "septet"], "electronic_energies_of_other_low_spins_over_this_one_eV": {"triplet": {"ωB97M-V": -0.05, "PBE0-D3(BJ)": 0.15, "r²SCAN-D4": 0.25, "B2GP-PLYP-D3(BJ)": 0.13}, "singlet": {"ωB97M-V": 0.18, "PBE0-D3(BJ)": 0.35, "r²SCAN-D4": 0.48, "B2GP-PLYP-D3(BJ)": 0.36, "note": "This is a mixture of spins (⟨S²⟩ is 0.91 in ωB97M-V), so the pure singlet's gap may differ much."}}, "starts_relaxed": {"by the learned potential": 64, "by DFT": 19}, "in_ωB97X-D3(BJ)": {"parts": [{"part": "Rh", "count": 1, "Hirshfeld_charge_e": 0.86, "Hirshfeld_spin": 2.75}, {"part": "Cl", "count": 2, "distances_Å": {"Rh–Cl": 2.148}, "Hirshfeld_charge_e": 0.07, "Hirshfeld_spin": 0.62}], "angles_degrees": {"Cl–Rh–Cl": [147]}, "zero_point_energy_eV": 0.06, "harmonic_wavenumbers_cm⁻¹": "56 421 484", "atoms_Å": "Rh 0.000 0.000 0.000; Cl -1.859 -0.197 1.059; Cl 1.636 -1.007 -0.962"}}, {"species": "RhCl2⁻", "spin": "triplet", "⟨S²⟩_in_ωB97M-V": 2.01, "spins_relaxed": ["singlet", "triplet"], "electronic_energies_of_other_low_spins_over_this_one_eV": {"singlet": {"ωB97M-V": 0.41, "PBE0-D3(BJ)": 0.41, "r²SCAN-D4": 0.53, "B2GP-PLYP-D3(BJ)": 0.48, "note": "This is a mixture of spins (⟨S²⟩ is 1.00 in ωB97M-V), so the pure singlet's gap may differ much. It's probably about twice as large."}}, "starts_relaxed": {"by the learned potential": 36, "by DFT": 13}, "in_ωB97X-D3(BJ)": {"parts": [{"part": "Rh", "count": 1, "Hirshfeld_charge_e": -0.02, "Hirshfeld_spin": 1.81}, {"part": "Cl", "count": 2, "distances_Å": {"Rh–Cl": 2.314}, "Hirshfeld_charge_e": -0.49, "Hirshfeld_spin": 0.1}], "angles_degrees": {"Cl–Rh–Cl": [179]}, "zero_point_energy_eV": 0.047, "harmonic_wavenumbers_cm⁻¹": "76 77 272 339", "atoms_Å": "Rh 0.000 0.000 0.000; Cl -1.937 0.457 1.180; Cl 1.953 -0.456 -1.153"}}], "notes_on_the_results": {"doubts": ["The methods disagree on the spin of RhCl2⁺: the triplet is lower in ωB97M-V, by up to 0.05 eV. The relaxed RhCl2⁺ is taken as the quintet in every method.", "In ωB97M-V, RhCl⁻ is a mixture of spins (⟨S²⟩ is 1.00, against 0.75 for a pure doublet), and no energy is corrected for that."]}, "run_times": ["ωB97X-D3(BJ) relaxations of a neutral species, with its vibrations, and its single points in four functionals and with spin–orbit coupling, and its ions at that structure, its Hartree–Fock orbitals and its dipole in small fields, in PySCF, 3 runs (1 to 3 atoms): 20 to 562 s each on 4 vCPUs (AMD EPYC).", "CCSD(T) in a quadruple-zeta basis, in PySCF, 9 runs (2 to 3 atoms): 104 to 671 s each on 8 vCPUs (AMD EPYC, Intel Xeon).", "search over the ions' shapes, conformers and spins, with the learned potential OrbMol-v2 (3 atoms): 26 s on 4 vCPUs (AMD EPYC).", "ωB97X-D3(BJ) relaxations of a cation, with its vibrations, and its single points in four functionals and with spin–orbit coupling, in PySCF, 3 runs (1 to 3 atoms): 14 to 1,174 s each on 4 vCPUs (AMD EPYC).", "ωB97X-D3(BJ) relaxations of an anion, with its vibrations, and its single points in four functionals and with spin–orbit coupling, in PySCF, 3 runs (1 to 3 atoms): 13 to 813 s each on 4 vCPUs (AMD EPYC).", "CCSD(T) in a quadruple-zeta basis, in PySCF, 3 runs (1 atoms): 6 to 10 s each on 4 vCPUs (AMD EPYC)."]}